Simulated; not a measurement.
{"formula": "ScRu6P4", "space_group": "P-6m2", "property": "optical response and colour of a metal", "method": {"name": "r²SCAN", "program": "dft", "known_error": "In our tests on 21 metals, its reflectance near 633 nm missed the measured one by 4 percentage points in the median, but by 19 to 28 in copper, TiN and AuAl₂, and in an earlier test by 38 in VN."}, "notes": ["The spectrum is that of independent particles, without local fields or spin–orbit coupling. The free electrons' damping isn't calculated, but taken as 0.1 eV. The transitions between bands are smeared by 0.1 eV, and their lifetimes, which would smooth peaks and dips, are left out.", "A reflectance is a flat surface's at normal incidence, and the colour is that of its mirror reflection in daylight. They and ε are means over polarisations. The film is free-standing and has that mean ε, and the sunlight is AM1.5G. The sphere is far smaller than the wavelength, and a value for a range is a mean over photon energy.", "The lowest plasmon is taken as the first energy at which ε₁ rises through zero with an ε₂ under 2, or under 5 if that zero is sharp. The strongest peak of energy loss can lie far higher. Over 8 eV ε₁ often grazes zero, so the plasmon can be many eV wide, and another zero could have counted. Its energy hasn't been tested against measurement."], "structure": {"cell": {"a": 6.89, "c": 3.648}, "sites": [["Sc", "1a", 0, 0, 0], ["Ru", "3j", 0.5358, 0.4642, 0], ["Ru", "3k", 0.1968, 0.8032, 0.5], ["P", "1c", "1/3", "2/3", 0], ["P", "3k", 0.8141, 0.1859, 0.5]], "relaxed_in": "r²SCAN", "starting_structure": "a calculated one from the Materials Project"}, "values": {"unscreened_plasma_energy_of_free_electrons_eV": 3.04, "least_unscreened_plasma_energy_over_polarisations_eV": 2.06, "polarisation_of_plasmon_and_onset": "along c", "lowest_plasmon_eV": 9.66, "interband_onset_eV": null, "reflectance_percent": {"450 nm": 54, "550 nm": 53, "633 nm": 52, "650 nm": 53}, "permittivity_at_633_nm": {"ε1": 6.9, "ε2": 24}, "interband_ε2": {"0.5 eV": 28, "0.75 eV": 36, "1 eV": 36, "1.25 eV": 29, "1.5 eV": 32, "2 eV": 24, "3 eV": 17, "5 eV": 13}, "colour_CIELAB": {"L*": 78, "a*": 0, "b*": -1, "C*": 1}, "sunlight_absorbed_by_an_opaque_piece_percent": 44, "daylight_through_a_10_nm_film_percent": 18, "width_of_hyperbolic_range_eV": 0.16, "absorption_of_a_small_sphere_in_water_um2_per_um3": {"400 to 700 nm": 11, "700 to 1350 nm": 3.9}, "mean_interband_ε2_from_800_to_2500_nm": 33}, "ground_state": {"method": "r²SCAN", "program": "dft", "energy_above_hull_meV_per_atom": 0, "magnetic_order": "none"}, "notes_on_the_results": {"notes": ["The free electrons' plasma energy is 3.04 eV (2.1 across c and 4.4 along c). The plasmon is given for light polarised along c, where the crystal conducts best. That polarisation's ε₁ first rises through zero at 0.79 eV, but with an ε₂ of 28 that is too damped to count as a plasmon. The lowest zero that is sharp, or has little loss, is the plasmon at 9.66 eV.", "Up to 8 eV, the mean ε₂ of the transitions between bands has a local peak of 40 at 0.9 eV. For light polarised along c, the ε₂ of the transitions between bands is already over 1 at 0.3 eV, the lowest energy that is looked at, so no onset is given. A clear window, in which it stays under 1 just above the plasmon, is looked for only where the plasmon lies under 5 eV.", "At 633 nm, by axis, ε is 7.2 + 29i across c and 6.3 + 15i along c. Depending on the polarisation, it reflects 57% across c and 44% along c, a contrast of 13 points.", "The absorption of a small sphere of it in water has no strong, clear peak between 0.5 and 5 eV, but rises to 40 μm² per μm³ by 5 eV. The sphere's plasmon needs ε₁ near −3.5 and a small ε₂.", "From 0.37 eV to 0.53 eV the crystal is hyperbolic: ε₁ is negative for one polarisation and positive for another, and in both larger in size than ε₂. The loss matters least at 0.47 eV, where ε is 39 + 32i across c and −56 + 43i along c. Its lower end is set by the positive ε₁, where ε is 29 + 30i across c. Its upper end is set by the negative ε₁, where ε is −35 + 36i along c."]}, "run_times": {"this_property": ["r²SCAN single point with independent-particle optics (11 atoms, 588 k-points, 82 empty bands): 21 min on 4 vCPUs (AMD EPYC)."]}}